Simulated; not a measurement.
{"formula": "ScTi2", "space_group": "Cmcm", "property": "Bader charges", "method": {"name": "r²SCAN, with Bader's analysis of the density", "program": "our DFT code", "known_error": "In our tests on over 100 crystals, our DFT code's and VASP's mean charges of an element differed by 0.01 e in the median, and by about 0.3 e at most, in perchlorates, where our DFT code's match a calculation with all the electrons."}, "notes": ["A Bader charge is not an oxidation state: in a salt it's usually smaller, and in an alloy it also counts how the atoms share the space.", "Our own script averages the atoms' charges, and gives any maximum of the density on a bond between two like atoms of a non-metal or metalloid to those atoms.", "Electrons between the atoms, as in an electride, count as an atom's unless the density has a maximum there."], "caution": "The crystal's structure or ground state is in some doubt; see the notes after the results.", "values": {"mean_charges_e": {"Sc": 1.13, "Ti": -0.57}, "mean_basin_volumes_Å3": {"Sc": 13.9, "Ti": 22.6}}, "structure": {"cell": {"a": 9.68, "b": 5.122, "c": 4.778}, "sites": [["Sc", "4c", 0, 0.1948, 0.25], ["Ti", "8g", 0.1823, 0.6677, 0.25]], "relaxed_in": "r²SCAN", "starting_structure": "a calculated one from the Open Quantum Materials Database"}, "ground_state": {"method": "r²SCAN", "program": "our DFT code", "energy_above_hull_meV_per_atom": 58, "magnetic_order": "antiferromagnetic"}, "notes_on_the_results": {"notes": ["The remaining notes are on the crystal's structure and ground state.", "Only some starts reach its moments, and DFT often gives such a metal moments that the real one lacks, so this one's may not be real."]}, "run_times": {"this_property": ["Our DFT code, r²SCAN single point with Bader charges (6 atoms, 768 k-points, spin-polarised): 2.9 min on 4 vCPUs (AMD EPYC)."]}}